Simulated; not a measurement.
{"material": "GaN with B on 6.25% of the cation sites, stress-free", "series": ["GaN with n B on cation sites, in a cell of 48 formula units, stress-free: the number n changes"], "method": "Plane-wave PAW DFT in our DFT code, with static nuclei, in a neutral periodic cell of 48 formula units, Ga45B3N48. Structures were searched with the learned potential PET-MAD, which also proposed the steps, and relaxed on r²SCAN+rVV10's forces at the k-point (¼, ¼, ¼). Values in r²SCAN, PBEsol and LDA are each relaxed again in that functional, on its own lattice, and HSE06's are single points on the r²SCAN+rVV10 structures. Energies, gaps and charges are taken on four k-points that include Γ, after a search for lower electronic states, which also tries spin in the main method, and in the others if the gap is narrow. A gap is between the last filled and the first empty level there, a defect's included. The smooth cutoff is centred at 570 eV, or 510 eV in HSE06. The cell's size and c/a are free, and it keeps its hexagonal shape. The cations are in one fixed quasi-random arrangement. Coordinations are Hoppe's effective ones, with their weighted bond lengths. The dopants' and vacancies' sites aren't searched again in the reversed state, so it can differ in energy. Uniform reversal is a climbing elastic band on which the columns of atoms along c are held in step. The atoms are otherwise free. A barrier is its top over the starting state. That top wasn't tested for a second unstable direction, so a lower way may lie beside it. The polarisation is half the charge that a reversal moves along c, by Berry phases. Those phases, and the images' and the reversed state's energies, are at (¼, ¼, ¼). The steepest slope is the field along c at which the band's own path would run downhill throughout. Nothing is relaxed in a field, so it only estimates the intrinsic coercive field. Real films switch by nuclei and moving walls, at lower fields. The free path holds no atoms, and its barrier depends on the cell's size. It was searched with PET-MAD, on which its way between the saddles rests. The other methods have only the saddle that is highest in the main one.", "known_errors": ["The checks against measurements give mean differences, for r²SCAN+rVV10 unless another method is named. Our marks were set beforehand. A value's is in brackets, and changes between compositions or stresses have to be within 50% of their size, with 80% going the right way.", "The polarisation, against the remanent one of AlScN, AlBN, AlYN, AlGdN, GaScN and ZnMgO films: 7% off on 15 values (mark 10%); the changes are 37% off; 6 of 6 go the right way. This met our marks.", "The steepest slope of a uniform reversal's energy against its polarisation, in stress-free cells, against alloy films' coercive fields: 4.0 times as large on 9 values (mark 50%). This missed our marks. In clamped AlScN it's 6 times. Films switch by nuclei and moving walls.", "That slope's relative changes, against those of coercive fields: the changes are 39% off; 12 of 14 go the right way. This met our marks.", "Barriers have no measured values. Other dopants weren't checked, nor the effects of vacancies.", "VASP's r²SCAN+rVV10 differs by 1% on 6 barriers (of 228 meV per formula unit on average).", "In undoped crystals, on 24 barriers (of 409 meV per formula unit on average), the differences from the RPA are 3% for r²SCAN+rVV10, 4% for r²SCAN, 8% for PBEsol, 4% for LDA and 2% for HSE06.", "The free path is searched twice, the second time harder, and the lower sound one is kept. ", "Our DFT code warns that the Berry phases' mesh is coarse, but 2×2×4 k-points changed 7 polarisations by 0.2% at most.", "Another quasi-random arrangement of the dopants changed 12 uniform barriers by 4% on average, and 19 meV per formula unit at most."], "starting_state": {"r²SCAN+rVV10": {"a_A": 3.137, "c_A": 5.114, "c_over_a": 1.63, "mean_u": 0.3766, "least_and_most_buckling_of_a_column_A": [0.57, 0.77], "volume_per_cation_site_A3": 21.8, "by_element": {"Ga": {"coordination": 4.0, "bond_A": 1.94, "bader_charge_e": 1.66}, "B": {"coordination": 4.0, "bond_A": 1.653, "bader_charge_e": 2.21}, "N": {"coordination": 3.8, "bond_A": 1.902, "bader_charge_e": -1.7}}}, "gap_eV": {"r²SCAN+rVV10": 2.53, "HSE06": 3.43}}, "uniform_reversal": {"by the layered hexagonal structure": {"motion": "Each buckled layer flattens, and buckles the other way.", "barrier_meV_per_formula_unit": {"r²SCAN+rVV10": 454.0, "r²SCAN": 451.4, "PBEsol": 437.8, "LDA": 459.1, "HSE06": 449.5}, "polarisation_uC_per_cm2": {"r²SCAN+rVV10": 137.6, "r²SCAN": 136.9, "PBEsol": 137.2, "LDA": 140.1}, "steepest_slope_as_a_field_there_and_back_MV_per_cm": {"r²SCAN+rVV10": [38.4, 38.5], "r²SCAN": [38.2, 38.2], "PBEsol": [37.0, 37.1], "LDA": [39.2, 39.2]}, "reversed_state's_energy_meV_per_formula_unit": {"r²SCAN+rVV10": 0.0, "r²SCAN": 0.0, "PBEsol": 0.0, "LDA": 0.0}, "r²SCAN+rVV10": {"anions'_mean_travel_against_the_cations_A": 1.262, "effective_charge_of_an_anion_over_that_travel_e": -2.97, "images": {"charge_switched_uC_per_cm2": [0.0, 5.0, 15.6, 35.6, 64.2, 98.9, 137.8, 176.4, 211.0, 239.8, 259.8, 270.3, 275.2], "energy_meV_per_formula_unit": [0.0, 13.2, 59.1, 160.2, 298.6, 412.5, 454.9, 412.7, 298.9, 159.0, 57.8, 12.8, 0.0], "largest_force_left_eV_per_A": 0.03}}, "top": {"r²SCAN+rVV10": {"a_A": 3.229, "c_A": 4.895, "c_over_a": 1.516, "mean_u": 0.5001, "least_and_most_buckling_of_a_column_A": [0.0, 0.0], "volume_per_cation_site_A3": 22.1, "by_element": {"Ga": {"coordination": 3.4, "bond_A": 1.913, "bader_charge_e": 1.7}, "B": {"coordination": 3.0, "bond_A": 1.513, "bader_charge_e": 2.26}, "N": {"coordination": 3.0, "bond_A": 1.839, "bader_charge_e": -1.73}}}, "gap_eV": {"r²SCAN+rVV10": 2.23, "HSE06": 3.08}}}}, "lowest_free_path_found": {"search": "PET-MAD relaxed 10 paths, towards 1 reversed state. The one that was kept, by its r²SCAN+rVV10 top, began as the route by the layered hexagonal structure, taken by single columns. It has 23 high summits in PET-MAD, of which r²SCAN+rVV10 refined 1.", "barrier_meV_per_formula_unit": {"r²SCAN+rVV10": 119.7, "r²SCAN": 113.4, "PBEsol": 112.7, "LDA": 120.9, "HSE06": 109.7}, "r²SCAN+rVV10": {"barrier_eV_per_cell": 5.75, "barrier_over_the_lowest_uniform_one": 0.26, "columns_at_the_top": {"under a fifth of the way": 17, "on their way": 1, "over four fifths of the way": 6}}, "top": {"r²SCAN+rVV10": {"a_A": 3.152, "c_A": 5.195, "c_over_a": 1.648, "mean_u": 0.44, "least_and_most_buckling_of_a_column_A": [-0.8, 0.79], "volume_per_cation_site_A3": 22.35, "by_element": {"Ga": {"coordination": 3.9, "bond_A": 1.937, "bader_charge_e": 1.67}, "B": {"coordination": 4.0, "bond_A": 1.646, "bader_charge_e": 2.21}, "N": {"coordination": 3.7, "bond_A": 1.898, "bader_charge_e": -1.7}}}, "gap_eV": {"r²SCAN+rVV10": 2.38, "HSE06": 3.27}}}, "changes": {"from": "GaN, stress-free", "the barrier to uniform reversal by the layered hexagonal structure, in meV per formula unit": {"r²SCAN+rVV10": -36.2, "r²SCAN": -44.0, "PBEsol": -30.3, "LDA": -27.9, "HSE06": -40.2, "methods_agree_on_the_sign": "yes"}, "the barrier on the lowest free path found, in meV per formula unit": {"r²SCAN+rVV10": -6.5, "r²SCAN": -6.6, "PBEsol": -5.8, "LDA": -5.7, "HSE06": -6.7, "methods_agree_on_the_sign": "yes"}, "the polarisation that reverses by the layered hexagonal structure, in μC/cm²": {"r²SCAN+rVV10": 3.4, "r²SCAN": 3.4, "PBEsol": 3.5, "LDA": 3.5, "methods_agree_on_the_sign": "yes"}}, "r²SCAN+rVV10_structure_at_the_top_by_the_layered_hexagonal_structure": {"cell_A": [[9.686, 0.0, 0.0], [0.0, 11.185, 0.0], [0.0, 0.0, 9.791]], "fractional_positions": {"Ga": "0.9974 0.9985 0.9708; 0.1634 0.2511 0.9660; 0.9948 0.1669 0.2301; 0.1629 0.4127 0.2256; 0.0096 0.9981 0.4664; 0.1744 0.2383 0.4736; 0.0003 0.1643 0.7090; 0.1781 0.4157 0.7119; 0.9996 0.5007 0.9635; 0.1668 0.7474 0.9779; 0.9910 0.6665 0.2258; 0.1689 0.9183 0.2106; 0.0034 0.5013 0.4750; 0.1752 0.7593 0.4597; 0.0052 0.6693 0.7138; 0.1748 0.9170 0.7252; 0.3346 0.9997 0.9689; 0.5025 0.2543 0.9885; 0.3332 0.1594 0.2058; 0.5059 0.4255 0.2209; 0.4917 0.2425 0.4491; 0.3407 0.1754 0.7343; 0.3344 0.4982 0.9870; 0.5031 0.7462 0.9533; 0.3455 0.6688 0.2243; 0.5060 0.9072 0.2055; 0.3357 0.4972 0.4514; 0.4955 0.7598 0.4857; 0.3384 0.6550 0.7140; 0.4975 0.9220 0.7317; 0.6704 0.0014 0.9673; 0.8328 0.2507 0.9646; 0.6687 0.1655 0.2260; 0.8255 0.4291 0.2236; 0.6537 0.0013 0.4707; 0.8314 0.2544 0.4732; 0.6586 0.1780 0.7105; 0.8247 0.4175 0.7149; 0.6637 0.5007 0.9630; 0.8314 0.7492 0.9556; 0.8267 0.9059 0.2358; 0.6563 0.5019 0.4760; 0.8292 0.7457 0.4829; 0.6597 0.6599 0.7170; 0.8318 0.9189 0.7034", "B": "0.3350 0.9993 0.4688; 0.4980 0.4144 0.7180; 0.6688 0.6685 0.2209", "N": "0.9968 0.9944 0.2341; 0.1681 0.2458 0.2286; 0.9972 0.1676 0.4626; 0.1714 0.4112 0.4813; 0.0036 0.9969 0.7033; 0.1677 0.2471 0.7111; 0.9990 0.1650 0.9767; 0.1670 0.4177 0.9562; 0.9997 0.4980 0.2261; 0.1689 0.7508 0.2264; 0.0032 0.6724 0.4570; 0.1988 0.9322 0.4716; 0.0013 0.5013 0.7126; 0.1746 0.7468 0.7113; 0.9981 0.6669 0.9827; 0.1622 0.9139 0.9643; 0.3382 0.9929 0.1838; 0.4999 0.2469 0.2209; 0.3356 0.1349 0.4687; 0.4999 0.4114 0.4314; 0.3360 0.0081 0.7541; 0.4967 0.2801 0.7169; 0.3339 0.1731 0.9716; 0.5038 0.4194 0.0079; 0.3264 0.5009 0.2190; 0.5319 0.7359 0.2218; 0.3366 0.6648 0.4635; 0.4693 0.9304 0.4659; 0.3643 0.4845 0.7195; 0.4936 0.7553 0.7174; 0.3352 0.6658 0.9749; 0.5074 0.9127 0.9714; 0.6660 0.9994 0.2321; 0.8284 0.2587 0.2191; 0.6640 0.1700 0.4774; 0.8293 0.4230 0.4781; 0.6633 0.0053 0.7062; 0.8351 0.2495 0.7187; 0.6646 0.1674 0.9593; 0.8315 0.4185 0.9606; 0.6690 0.5343 0.2229; 0.8039 0.7354 0.2213; 0.6597 0.6681 0.5070; 0.8302 0.9149 0.4678; 0.6346 0.4808 0.7162; 0.8362 0.7497 0.7174; 0.6679 0.6634 0.9308; 0.8329 0.9155 0.9716"}}, "run_times": ["one route's r²SCAN+rVV10 relaxations and elastic bands in our DFT code, with starts and steps from PET-MAD (96 atoms): 897 s on 4 vCPUs (AMD EPYC).", "a search for paths with PET-MAD, and its r²SCAN+rVV10 saddles in our DFT code (96 atoms): 3,093 s on 8 vCPUs (AMD EPYC).", "a search for paths with PET-MAD, and its r²SCAN+rVV10 saddles in our DFT code (96 atoms): 4,015 s on 16 vCPUs (AMD EPYC).", "r²SCAN+rVV10 single points in our DFT code, with a search for lower electronic states and Bader charges (96 atoms): 200 s on 16 vCPUs (AMD EPYC).", "the phases, bands and saddle relaxed again in r²SCAN, in our DFT code, with steps from PET-MAD (96 atoms): 507 s on 8 vCPUs (AMD EPYC).", "r²SCAN single points in our DFT code, with a search for lower electronic states (96 atoms): 47 s on 16 vCPUs (AMD EPYC).", "the phases, bands and saddle relaxed again in PBEsol, in our DFT code, with steps from PET-MAD (96 atoms): 251 s on 8 vCPUs (AMD EPYC).", "PBEsol single points in our DFT code, with a search for lower electronic states (96 atoms): 51 s on 16 vCPUs (Intel Xeon).", "the phases, bands and saddle relaxed again in LDA, in our DFT code, with steps from PET-MAD (96 atoms): 357 s on 8 vCPUs (AMD EPYC).", "LDA single points in our DFT code, with a search for lower electronic states (96 atoms): 47 s on 16 vCPUs (AMD EPYC).", "HSE06 single points in our DFT code, with a search for lower electronic states (96 atoms): 32 s on one H200.", "r²SCAN+rVV10 single points in our DFT code, with a search for lower electronic states and Berry phases (96 atoms): 121 s on 8 vCPUs (AMD EPYC).", "r²SCAN single points in our DFT code, with a search for lower electronic states and Berry phases (96 atoms): 75 s on 16 vCPUs (AMD EPYC).", "PBEsol single points in our DFT code, with a search for lower electronic states and Berry phases (96 atoms): 69 s on 16 vCPUs (AMD EPYC).", "LDA single points in our DFT code, with a search for lower electronic states and Berry phases (96 atoms): 56 s on 16 vCPUs (AMD EPYC)."]}